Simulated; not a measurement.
{"material": "amorphous Si₃₄Ga₂₀Te₃₀Se₁₆", "nominal_atomic_percent": {"Ga": 20.0, "Se": 16.0, "Si": 34.0, "Te": 30.0}, "how_its_cells_were_made": "A learned potential (a NEP) cooled 6 melts of about 100 atoms (starting temperature 1200 K) at 0.7 K/ps, under 0.3 GPa, and another, PET-MAD, annealed them. VASP, in r²SCAN+rVV10 without spin, then relaxed each glass's atoms and volume at 0 K. The melts were cooled under a load, which was chosen to bring six trial glasses near their measured densities. So fast a quench leaves more disorder than a real glass has, and the composition may really crystallise or unmix.", "cell": "Number 6 of 6. One cell's values scatter about the glass's.", "atoms_in_the_cell": {"Ga": 20, "Se": 16, "Si": 34, "Te": 30}, "structure": {"method": "A learned potential's quench, last relaxed in r²SCAN+rVV10 by our DFT code.", "cubic_cell_side_angstrom": 14.041, "positions_angstrom": {"Ga": [[11.45, 8.39, 0.12], [3.35, 0.15, 12.29], [6.21, 0.51, 7.71], [11.94, 12.33, 9.77], [2.4, 11.43, 2.92], [13.22, 8.26, 10.98], [11.03, 8.58, 9.22], [9.24, 11.39, 1.29], [5.7, 11.22, 9.97], [2.77, 9.03, 9.08], [13.61, 1.37, 13.74], [4.9, 1.91, 9.28], [6.17, 8.26, 7.92], [0.09, 6.59, 7.34], [0.38, 5.25, 0.49], [5.07, 7.6, 13.72], [13.04, 4.48, 4.27], [8.53, 8.57, 2.9], [5.38, 10.01, 3.5], [2.11, 12.87, 8.59]], "Se": [[3.56, 10.82, 5.1], [10.22, 2.82, 12.99], [4.33, 2.1, 13.2], [10.03, 2.91, 9.59], [5.33, 12.61, 12.1], [10.66, 9.44, 2.11], [2.79, 8.32, 13.28], [9.03, 7.11, 4.73], [9.38, 3.19, 2.52], [7.38, 10.05, 6.81], [10.12, 11.65, 11.38], [4.11, 5.23, 0.25], [7.26, 3.88, 11.59], [5.4, 2.5, 2.47], [6.22, 6.09, 3.1], [11.29, 6.65, 10.97]], "Si": [[4.2, 5.19, 6.89], [13.13, 10.29, 9.21], [2.55, 7.24, 3.03], [6.33, 5.55, 10.31], [13.54, 10.36, 6.88], [9.84, 7.53, 12.66], [5.87, 2.07, 11.51], [4.55, 7.45, 6.3], [8.86, 13.62, 10.89], [2.29, 6.71, 0.72], [0.19, 4.39, 6.38], [7.05, 0.15, 12.25], [0.71, 8.53, 6.06], [9.79, 1.65, 0.89], [8.29, 13.51, 8.62], [4.59, 4.6, 2.46], [11.14, 7.82, 5.13], [7.77, 11.23, 8.69], [4.99, 8.94, 9.93], [7.02, 7.89, 1.11], [6.02, 7.57, 11.5], [2.87, 9.06, 6.61], [10.43, 1.35, 11.24], [11.85, 0.63, 1.31], [2.61, 4.99, 3.65], [4.75, 7.71, 3.96], [2.44, 4.08, 5.81], [12.75, 6.8, 3.64], [11.24, 2.1, 7.83], [0.55, 8.25, 3.75], [5.31, 2.2, 4.77], [11.22, 2.92, 3.97], [8.14, 8.64, 11.61], [9.18, 9.97, 9.98]], "Te": [[10.7, 13.57, 7.6], [2.97, 1.61, 5.6], [13.47, 9.58, 13.13], [13.74, 2.44, 7.94], [7.92, 11.06, 3.67], [6.76, 0.25, 5.16], [11.24, 10.32, 5.77], [8.47, 5.99, 0.13], [4.08, 4.57, 9.41], [6.32, 4.06, 6.16], [12.81, 0.47, 11.04], [12.14, 0.57, 3.81], [11.51, 12.42, 0.39], [0.27, 3.57, 12.54], [12.01, 6.05, 1.28], [7.7, 0.14, 0.71], [0.86, 3.55, 2.51], [7.9, 6.27, 8.52], [2.12, 0.03, 2.5], [1.38, 10.96, 10.32], [7.51, 10.14, 13.62], [1.11, 6.93, 9.79], [0.02, 10.48, 2.72], [9.89, 3.26, 6.1], [4.56, 12.38, 7.9], [11.44, 6.68, 7.45], [4.42, 11.0, 1.36], [2.38, 1.05, 9.99], [0.33, 12.79, 6.66], [1.41, 13.35, 13.92]]}}, "density": {"method": "The volume that VASP's r²SCAN+rVV10 gave after the learned potential's quench.", "known_error": "It was about 4% under the measured density in 32 chalcogenide glasses and films.", "g_per_cm3": 4.46}, "thermal_conductivity": {"method": "Calculated by the harmonic theory of Allen and Feldman, in r²SCAN+rVV10 without spin, by our plane-wave PAW DFT code. That relaxed the cell's atoms again at its volume, to 0.003 eV/Å, and found its force constants by perturbation theory, at 420 eV and Γ. They were interpolated to 4×4×4 wavevectors, with the long-ranged forces of the Born charges. A mode's diffusivity sums its couplings to the others by the heat flux, and we gave that sum's delta function a Gaussian's standard deviation of 0.5 meV, which is four spacings of the lower half of the modes. The modes have Bose–Einstein statistics, and the structure is frozen at every temperature. Anharmonicity, the long free paths of sound waves, any electrons' heat and a film's interfaces are left out.", "known_error": "It usually reads low, and it failed its check on changes. For about 35 chalcogenide glasses and films at room temperature, it gave a median of about 0.75 of the measured value, and 0.6 to 1.15 for eight in ten. Most bulk selenides read about 0.7, as did Ge₂Sb₂Te₅, the best-measured film, while one laboratory's films and two Te-rich glasses mostly read high. It followed the changes among bulk Ge–Ga–Se glasses, but among like tellurides it did worse than assuming none. Other temperatures are unchecked, and many such glasses soften or crystallise below 600 K.", "at_300_k_w_per_m_k": 0.175, "along_x_y_and_z_at_300_k_w_per_m_k": [0.187, 0.16, 0.177], "by_temperature_w_per_m_k": {"100 K": 0.153, "150 K": 0.165, "200 K": 0.17, "250 K": 0.173, "300 K": 0.175, "400 K": 0.177, "500 K": 0.177, "600 K": 0.178}}, "dielectric_response": {"method": "Perturbation theory in r²SCAN+rVV10 by our DFT code, on one shifted k-point, with the ions' part from the harmonic modes at Γ. One soft mode can dominate that part in a cell.", "known_error": "These weren't checked against measurements, and defect levels in a quenched cell's gap can inflate them. In 99 chalcogenide cells the electronic constant was a median 6% above that of a method in VASP, and the static one 9%. In this cell, the program warned that the k-points may be too few for this response.", "electronic_dielectric_constant": 10.4, "static_dielectric_constant": 13.8, "mean_born_charges_e": {"Ga": 1.98, "Se": -1.7, "Si": 0.86, "Te": -1.39}}, "run_times": ["r²SCAN+rVV10 relaxation, perturbation theory with a field and Allen–Feldman sums in our DFT code (100 atoms): 2,509 s on 16 vCPUs (AMD EPYC)."]}